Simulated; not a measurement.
{"formula": "ScHf2Rh2", "space_group": "Cmcm", "property": "Bader charges", "method": {"name": "r²SCAN, with Bader's analysis of the density", "program": "our DFT code", "known_error": "In our tests on over 100 crystals, our DFT code's and VASP's mean charges of an element differed by 0.01 e in the median, and by about 0.3 e at most, in perchlorates, where our DFT code's match a calculation with all the electrons."}, "notes": ["Sites are numbered by element in the order of the structure's list, and are given only where an element's atoms differ by 0.05 e or more.", "A Bader charge is not an oxidation state: in a salt it's usually smaller, and in an alloy it also counts how the atoms share the space.", "Our own script averages the atoms' charges, and gives any maximum of the density on a bond between two like atoms of a non-metal or metalloid to those atoms.", "Electrons between the atoms, as in an electride, count as an atom's unless the density has a maximum there.", "The values leave out spin–orbit coupling."], "values": {"mean_charges_e": {"Sc": 1.52, "Hf": 0.99, "Rh": -1.75}, "charges_of_unlike_sites_e": {"Hf1": 0.34, "Hf2": 1.64, "Rh1": -1.91, "Rh2": -1.58}, "mean_basin_volumes_Å3": {"Sc": 10.9, "Hf": 16.4, "Rh": 23.2}}, "structure": {"cell": {"a": 3.323, "b": 23.248, "c": 4.67}, "sites": [["Sc", "4c", 0, 0.1447, 0.25], ["Hf", "4c", 0, 0.762, 0.25], ["Hf", "4c", 0, 0.9511, 0.25], ["Rh", "4c", 0, 0.3577, 0.25], ["Rh", "4c", 0, 0.5455, 0.25]], "relaxed_in": "r²SCAN", "starting_structure": "a calculated one from the Alexandria database"}, "ground_state": {"method": "r²SCAN", "program": "our DFT code", "energy_above_hull_meV_per_atom": 57, "magnetic_order": "none"}, "run_times": {"this_property": ["Our DFT code, r²SCAN single point with Bader charges (10 atoms, 540 k-points): 49 s on 4 vCPUs (AMD EPYC)."]}}